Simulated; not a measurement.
{"formula": "W6Fe6C", "space_group": "Fd-3m", "property": "orbital make-up of the electronic states", "method": {"name": "r²SCAN, with Löwdin's projections of the states", "program": "our DFT code", "known_error": "In our tests on 61 crystals, our DFT code and VASP agreed within 0.05 eV on a centre and 1 point on a share nine times in ten, but another choice of orbitals often changes a share by 10 to 60% of itself, and typically moves a centre by 0.1 eV, or by 0.3 for an early metal's d and 0.7 for a metal's p."}, "notes": ["Our DFT code projects the states on free atoms' orbitals, made orthogonal by Löwdin's method, and our own script averages over energy, so counts and shares are approximate.", "A shell's centre is the mean energy of the middle 80% of its filled states, over all its element's atoms, and its marks are the means around their 10% and 90% points. Its count includes its share of the bonds, so a formally empty shell has one too.", "Energies are from the Fermi level, and states are counted down to −12 eV, or −17 for W 5d and C 2p. A shell may have gaps between its marks, so its centre is a mean and needn't be a level. Weight in a distant band can pull a mark far out, and the centre too.", "Densities of states are of both spins, and are converged to about 5%, except beside narrow peaks and in dips. Those at the Fermi level are averaged over about 0.1 eV, so beside a steep edge they take in its tail.", "The rest of the states lies in shells that aren't named, such as most elements' outer s, or in no orbital, as between the atoms. Most metals' empty p shells aren't projected on, so their neighbours' counts and shares take in part of that weight.", "These states are calculated without spin–orbit coupling, which would split W 5d.", "The remaining notes are on the crystal's structure and ground state.", "r²SCAN puts the magnetic metals Cr, Fe and Co too low in energy beside many of their compounds, so one that has been made can seem unstable, most of all where that element is among its competing phases.", "r²SCAN can give a metal moments that are too large, or that the real one lacks, and can choose the wrong order."], "structure": {"origin_choice": 2, "cell": {"a": 11.018}, "sites": [["W", "48f", 0.4301, 0.125, 0.125], ["Fe", "16c", 0, 0, 0], ["Fe", "32e", 0.2065, 0.2065, 0.2065], ["C", "8b", 0.375, 0.375, 0.375]], "relaxed_in": "r²SCAN", "starting_structure": "a measured one from the Crystallography Open Database"}, "values": {"filled_shells": {"W 5d": {"electrons_per_atom": 5.0, "centre_eV": -3.0, "lower_mark_eV": -5.9, "upper_mark_eV": -0.7}, "Fe 3d": {"electrons_per_atom": 6.7, "centre_eV": -2.86, "lower_mark_eV": -4.9, "upper_mark_eV": -0.9}, "C 2p": {"electrons_per_atom": 3.3, "centre_eV": -5.56, "lower_mark_eV": -7.3, "upper_mark_eV": -2.7}}, "states_at_the_fermi_level_per_eV_per_atom": 0.59, "mean_states_per_eV_per_atom_in_ranges_from_the_fermi_level": {"−1.5 to 0 eV": 0.81, "−0.3 to 0 eV": 0.67, "0 to 0.3 eV": 0.63, "0 to 1.5 eV": 0.74}, "shares_at_the_fermi_level_percent": {"W 5d": 48, "Fe 3d": 41, "C 2p": 1, "the rest": 10}, "states_at_the_fermi_level_per_eV_per_atom_of_its_element": {"W 5d": 0.62, "Fe 3d": 0.53, "C 2p": 0.042}}, "ground_state": {"method": "r²SCAN", "program": "our DFT code", "energy_above_hull_meV_per_atom": 76, "magnetic_order": "ferromagnetic"}, "notes_on_the_results": {"notes": ["Within 1.5 eV of the Fermi level the density of states, per eV and atom and averaged over about 0.1 eV, is highest (1.14) at the lower end of that range. Within 1.5 eV of the Fermi level it is lowest (0.56) at +0.35 eV."]}, "run_times": {"this_property": ["Our DFT code, r²SCAN single point with density of states (26 atoms, 6×6×6 k-mesh, 11×11×11 k-mesh for the density of states, spin-polarised): 89 s on 16 vCPUs (AMD EPYC)."]}}